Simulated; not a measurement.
{"formula": "Cs4SrSn3Se9", "space_group": "R3", "property": "relaxed structure and formation energy", "method": {"name": "r²SCAN+rVV10", "program": "dft", "known_error": "On compounds with a large volume per atom in our tests, it missed measured formation enthalpies by 0.06 eV per atom and volumes by 1.7% on average. Its competing phases and elements may have used any of our builds. Put on one zero, their energies agreed within 0.13 meV per atom in nine of ten, but about one magnetic run in fifty ended in another state."}, "notes": ["A learned potential took the relaxation's first steps, and DFT finished it. No distortion of lower symmetry was looked for, except any that an order of spins or orbitals brings, so the crystal may be unstable against one.", "The values with spin–orbit coupling rest on a further run, with no atom moved. All the others leave it out.", "The hull is built from a list of measured and predicted phases of these elements, in the same method. Most of those were relaxed by a learned potential and then loosely by DFT, which in a few left the potential's cell as it was.", "A label such as Cs1 counts that element's sites, in the structure's order.", "Our list of phases has no other structure of this formula, so none was compared.", "The gap in r²SCAN+rVV10 is typically 20 to 30% too narrow, by our tests."], "values": {"formation_energy_eV_per_atom": -1.161, "energy_above_hull_meV_per_atom": 0, "cohesive_energy_eV_per_atom": 3.5, "band_gap_eV": 2.11, "gap_is_direct": true, "least_direct_gap_eV": 2.11, "density_g_per_cm3": 4.72, "volume_Å3_per_atom": 34.91, "magnetic_order": "none", "formation_energy_with_spin_orbit_eV_per_atom": -1.159, "band_gap_with_spin_orbit_eV": 2.07, "least_direct_gap_with_spin_orbit_eV": 2.07, "dimensions_of_bonding": 3, "is_polar": true, "nearest_neighbours_Å": {"Sn–Se": 2.49, "Sr–Se": 3.1, "Cs–Se": 3.67}, "neighbours": {"Cs1": "9 Se (3 at 3.76, 3 at 3.87 and 3 at 4.03 Å)", "Cs2": "9 Se (8 at 3.67 to 3.90 and 1 at 4.53 Å), 3 Cs (2 at 4.22 and 1 at 4.34 Å) and 3 Sn (1 at 4.31, 1 at 4.39 and 1 at 4.44 Å) [1 more Se at 5.37 Å]", "Sr": "6 Se (3 at 3.10 and 3 at 3.11 Å) [SrSe₆ octahedron, angles 76 to 100°]", "Sn": "4 Se (2 at 2.49, 1 at 2.57 and 1 at 2.60 Å) [SnSe₄ tetrahedron, angles 100 to 119°]", "Se1": "2 Sn at 2.57 and 2.60 Å (107° apart) and 4 Cs (2 at 3.85, 1 at 4.03 and 1 at 4.53 Å)", "Se2 and Se3": "1 Sn at 2.49 Å, 1 Sr at 3.10 to 3.11 Å and 4 Cs at 3.67 to 3.90 Å"}, "lowest_mixture_of_other_formulas": [{"formula": "Cs2Sn2Se5", "space_group": "C2/c", "share_of_atoms": 0.529, "formation_energy_eV_per_atom": -0.895, "structure_is_by_analogy": true}, {"formula": "Cs2SnSe3", "space_group": "C2/m", "share_of_atoms": 0.353, "formation_energy_eV_per_atom": -1.111, "structure_is_from": "the Materials Project"}, {"formula": "SrSe", "space_group": "Fm-3m", "share_of_atoms": 0.118, "formation_energy_eV_per_atom": -2.388, "structure_is_from": "the Materials Project"}], "energy_above_that_mixture_meV_per_atom": -14}, "measured": ["Measured at an unlisted temperature: a = 14.528 Å and c = 9.685 Å (Acta Crystallographica E, 2005; COD 2207374). The relaxed volume is 0.6% larger. In the measured cell, the relaxed fractional coordinates put every atom within 0.04 Å of its measured place.", "Measured: volume 34.71 Å³/atom (293 K, diffraction)."], "structure": {"cell": {"a": 14.534, "c": 9.732}, "sites": [["Cs", "3a", 0, 0, 0], ["Cs", "9b", 0.0043, 0.5614, 0.3191], ["Sr", "3a", 0, 0, 0.4622], ["Sn", "9b", 0.0149, 0.4426, 0.9172], ["Se", "9b", 0.0268, 0.4331, 0.6545], ["Se", "9b", 0.0312, 0.8372, 0.2918], ["Se", "9b", 0.1719, 0.0545, 0.6874]], "relaxed_in": "r²SCAN+rVV10", "before_relaxation": {"source": "a measured one from the Crystallography Open Database", "space_group": "R3", "cell": {"a": 14.528, "c": 9.685}, "sites": [["Cs", "3a", 0, 0, 0], ["Cs", "9b", 0.0045, 0.5611, 0.3219], ["Sr", "3a", 0, 0, 0.4634], ["Sn", "9b", 0.0139, 0.4419, 0.9182], ["Se", "9b", 0.0245, 0.4308, 0.6563], ["Se", "9b", 0.0338, 0.8387, 0.2927], ["Se", "9b", 0.1717, 0.0543, 0.6866]]}}, "notes_on_the_results": {"notes": ["Through its 6 Se, Sr shares corners with 6 Sn. Through its 4 Se, Sn shares corners with 2 Sr and 2 Sn (Sn–Se–Sn 107°). That count leaves out Cs.", "The formation energy is relative to bcc Cs, fcc Sr (ferromagnetic in r²SCAN+rVV10, unlike the real metal; the moments lower that metal by about 8 meV per Sr atom), grey Sn and trigonal Se.", "The relaxed crystal is itself among the listed phases, one from the Materials Project, and the Materials Project or the COD lists a sample in its space group.", "No moments survive from a start with parallel spins.", "The band gap is direct, at Γ. The valence bands are as high at a point near k = (0.27, 0.07, 0), to within 0.01 eV. Here k is in the reciprocal axes of the conventional cell."]}, "run_times": {"relaxation_and_ground_state": ["r²SCAN+rVV10 single point, 2 runs (17 atoms): 12 s (3×3×3 k-mesh, spin-polarised) and 18 s (80 k-points) on 16 vCPUs (AMD EPYC).", "r²SCAN+rVV10 single point (17 atoms, 3×3×3 k-mesh): 29 s on 4 vCPUs (AMD EPYC).", "r²SCAN+rVV10 relaxation (17 atoms, 3×3×3 k-mesh, 8 steps): 22 s on 16 vCPUs (AMD EPYC).", "r²SCAN+rVV10 single point with band energies, 2 runs (17 atoms, 3×3×3 k-mesh): 20 s (bands at 22 k-points) and 57 s (bands at 48 k-points) on 16 vCPUs (AMD EPYC).", "r²SCAN+rVV10+SOC single point with band energies (17 atoms, 3×3×3 k-mesh, bands at 9 k-points): 30 s on 16 vCPUs (AMD EPYC).", "Together these used 44 vCPU-minutes."]}}